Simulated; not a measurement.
{"material": "amorphous Ta₇₇Nb₂₃ oxide", "family": "optical oxide films and glasses", "design": {"base": "Ta", "second": "Nb", "second_percent": 23, "third": null, "third_percent": 0, "fourth": null, "fourth_percent": 0}, "nominal_atomic_percent": {"Nb": 6.57, "O": 71.43, "Ta": 22.0}, "method": "One cell of this glass, which learned potentials quenched from the melt and DFT then relaxed. One cell's values scatter about the glass's. Springs kept the hot anions from pairing. So fast a quench leaves more disorder than a real glass has, and the composition may really crystallise or unmix. VASP then calculated the cells in r²SCAN+rVV10 at one k-point, without spin. A cell counts as relaxed if no force is over 0.15 eV/Å. A learned potential proposes how the ions follow a strain or a field, and directions in which it slides are pinned. That can leave one cell's modulus a fifth too high. The moduli are Voigt's averages, an upper bound. Neighbours are counted within 1.32 times the cation's usual distance to its three nearest anions, and their means are over the cations. The mean bond length averages each kind of bond's median. The formation energy is from the elements' crystals and molecules, whose runs had their own cutoff and k-meshes, with no correction. The electrons' responses are plain r²SCAN's. The spectrum is of independent electrons on a finer mesh, with the empty bands raised by HSE06's shift. Tauc's line is fitted where α is 30,000 to 200,000 per cm, and no gap is given where it ends well below the cells' lowest transitions. The index is at 633 nm, from ε∞ in a finite field, with that spectrum's dispersion.", "check_against_measurements": {"summary": "Against measurements on dense films and bulk glasses of oxides and oxynitrides, this method's mean error, and its root-mean-square error in a change, were: density 1% low and 5% (45 cases); Young's modulus 18% low and 21% (29 cases); index 1% high and 3% (34 cases); dielectric constant κ 3% low and 37% (76 cases); Tauc gap 13% low and 23% (31 cases, and 1 with no value). Over amorphous materials of all sorts, they were 1% high and 2% for 50 bond lengths, and 1% high and 13% for 53 coordination numbers. No formation energy or thermal conductivity was compared.", "properties": {"density": {"bar": "met", "least_change_taken_as_resolved": "12%"}, "Young's modulus": {"bar": "missed, with an error in a change of 21% (23% among films), against a bar of 11% and 64% for predicting no change", "least_change_taken_as_resolved": "26%"}, "refractive index": {"bar": "missed, with an error in a change of 4.1% among films, against a bar of 3.5% and 19% for predicting no change", "least_change_taken_as_resolved": "7%"}, "dielectric constant κ": {"bar": "missed, with an error in a change of 37% (45% among films), against a bar of 15% and 90% for predicting no change", "least_change_taken_as_resolved": "57%"}, "Tauc gap": {"bar": "missed, with an error in a change of 23%, against a bar of 9% and 39% for predicting no change", "least_change_taken_as_resolved": "26%"}, "mean bond length": {"bar": "missed, with an error in a change of 2.7% among films, against a bar of 2% and 22% for predicting no change", "least_change_taken_as_resolved": "4%"}, "mean coordination number": {"bar": "missed, with an error in a change of 13% (15% among films), against a bar of 10% and 69% for predicting no change", "least_change_taken_as_resolved": "17%"}}}, "atoms_in_the_cell": {"Nb": 7, "O": 70, "Ta": 21}, "density_g_per_cm3": 6.709, "youngs_modulus_gpa": 84.447, "mean_coordination": 5.607, "mean_bond_length_angstrom": 1.968, "formation_energy_ev_per_atom": -2.973, "bulk_modulus_gpa": 54.602, "shear_modulus_gpa": 33.99, "failures": [], "structure_from_the_learned_potential": {"cubic_cell_side_angstrom": 11.206, "positions_angstrom": {"Nb": [[0.347, 4.285, 2.335], [8.155, 1.184, 0.565], [4.593, 0.504, 5.844], [6.299, 6.076, 6.956], [3.397, 3.079, 9.832], [8.189, 0.932, 5.884], [5.307, 2.248, 2.624]], "O": [[5.616, 4.991, 5.568], [9.523, 0.881, 10.247], [9.83, 0.675, 4.951], [8.424, 5.273, 9.641], [10.373, 5.845, 8.014], [8.113, 5.142, 6.575], [9.178, 8.131, 4.166], [8.134, 5.444, 3.678], [3.502, 2.652, 2.309], [0.999, 0.433, 9.364], [3.886, 2.353, 5.629], [3.673, 0.133, 2.164], [2.584, 5.048, 6.304], [8.001, 2.65, 5.083], [6.302, 1.368, 1.326], [6.919, 7.954, 10.852], [8.943, 7.793, 1.419], [5.213, 8.91, 1.715], [9.764, 8.24, 6.572], [4.555, 7.209, 7.07], [0.254, 9.644, 4.798], [4.249, 7.5, 10.235], [2.643, 8.618, 2.869], [2.433, 2.833, 8.155], [6.394, 6.702, 2.216], [4.103, 6.224, 3.651], [1.693, 4.896, 3.498], [0.164, 7.29, 3.067], [10.308, 5.941, 4.851], [5.948, 3.97, 2.989], [6.232, 0.817, 6.53], [10.387, 3.54, 3.637], [0.867, 2.824, 1.346], [7.826, 3.01, 11.192], [5.618, 9.554, 8.488], [1.196, 0.876, 3.287], [2.922, 9.965, 9.399], [3.692, 0.444, 7.582], [0.3, 0.321, 7.068], [7.29, 7.688, 7.336], [0.432, 6.86, 10.083], [7.879, 10.449, 0.234], [7.73, 3.185, 8.46], [10.128, 3.62, 6.466], [5.944, 5.355, 11.185], [7.737, 10.238, 5.522], [5.925, 5.213, 8.478], [1.397, 5.853, 1.213], [3.605, 6.667, 1.217], [9.157, 1.297, 1.938], [6.674, 7.27, 4.919], [2.883, 4.749, 10.399], [0.596, 9.287, 8.653], [1.038, 2.34, 5.496], [10.542, 9.462, 11.116], [1.353, 11.13, 0.761], [2.854, 8.987, 7.082], [10.072, 5.276, 1.686], [5.508, 1.22, 4.085], [4.66, 10.09, 4.731], [10.589, 3.032, 8.888], [2.878, 1.851, 11.049], [9.158, 8.281, 9.291], [2.016, 8.46, 0.102], [0.733, 7.43, 6.868], [9.002, 0.912, 7.525], [5.207, 2.992, 9.805], [1.929, 7.233, 4.859], [2.299, 11.118, 5.696], [2.493, 6.777, 8.634]], "Ta": [[5.946, 5.74, 3.796], [2.625, 6.906, 6.733], [2.374, 6.64, 2.829], [0.521, 0.343, 4.982], [11.151, 7.77, 5.073], [6.926, 4.146, 9.991], [2.131, 1.364, 1.688], [9.234, 4.318, 8.109], [9.193, 4.229, 4.99], [2.41, 3.177, 6.32], [8.023, 8.427, 5.748], [2.27, 6.628, 10.738], [2.018, 10.667, 7.666], [8.622, 8.816, 11.053], [10.752, 7.587, 8.562], [10.511, 1.206, 8.75], [4.171, 8.632, 8.661], [4.116, 9.714, 2.917], [1.062, 9.899, 10.588], [5.531, 7.096, 0.586], [9.474, 6.682, 2.828]]}}, "structure_relaxed_by_dft": {"cubic_cell_side_angstrom": 11.13, "positions_angstrom": {"Nb": [[0.335, 4.252, 2.259], [8.075, 1.173, 0.577], [4.579, 0.473, 5.87], [6.303, 6.025, 6.903], [3.375, 3.012, 9.73], [8.075, 0.964, 5.874], [5.233, 2.137, 2.667]], "O": [[5.565, 4.925, 5.537], [9.465, 0.874, 10.209], [9.734, 0.664, 4.922], [8.376, 5.248, 9.619], [10.298, 5.825, 7.911], [8.068, 5.109, 6.55], [9.102, 8.081, 4.119], [8.065, 5.347, 3.678], [3.428, 2.664, 2.401], [1.026, 0.46, 9.331], [3.906, 2.317, 5.566], [3.713, 0.186, 2.242], [2.624, 5.048, 6.223], [7.915, 2.653, 5.056], [6.197, 1.345, 1.317], [6.858, 7.864, 10.742], [8.871, 7.765, 1.377], [5.206, 8.816, 1.746], [9.698, 8.209, 6.506], [4.551, 7.199, 7.019], [0.28, 9.598, 4.769], [4.224, 7.439, 10.154], [2.624, 8.573, 2.829], [2.393, 2.82, 8.051], [6.458, 6.62, 2.191], [4.092, 6.182, 3.589], [1.672, 4.844, 3.456], [0.12, 7.227, 3.008], [10.236, 5.883, 4.824], [5.889, 3.873, 2.974], [6.194, 0.831, 6.623], [10.338, 3.475, 3.584], [0.842, 2.791, 1.256], [7.75, 2.995, 0.013], [5.624, 9.55, 8.444], [1.139, 0.891, 3.246], [2.907, 9.887, 9.351], [3.679, 0.496, 7.606], [0.294, 0.366, 7.032], [7.24, 7.666, 7.3], [0.41, 6.824, 9.983], [7.755, 10.377, 0.205], [7.667, 3.168, 8.391], [10.061, 3.537, 6.458], [5.846, 5.274, 0.006], [7.626, 10.201, 5.45], [5.86, 5.215, 8.44], [1.357, 5.807, 1.184], [3.574, 6.589, 1.178], [9.052, 1.263, 1.974], [6.622, 7.203, 4.881], [2.863, 4.676, 10.327], [0.585, 9.264, 8.562], [1.023, 2.353, 5.423], [10.456, 9.418, 11.019], [1.425, 10.997, 0.796], [2.847, 8.952, 7.031], [9.95, 5.221, 1.647], [5.579, 1.114, 4.127], [4.628, 9.956, 4.783], [10.54, 3.055, 8.919], [2.94, 1.798, 11.001], [9.064, 8.273, 9.157], [2.005, 8.372, 0.121], [0.741, 7.398, 6.795], [8.944, 0.929, 7.491], [5.175, 2.944, 9.659], [1.911, 7.191, 4.786], [2.305, 11.08, 5.676], [2.48, 6.72, 8.559]], "Ta": [[5.92, 5.636, 3.763], [2.632, 6.898, 6.646], [2.348, 6.588, 2.78], [0.481, 0.4, 4.953], [11.067, 7.748, 5.005], [6.859, 4.125, 9.927], [2.133, 1.376, 1.685], [9.196, 4.286, 8.092], [9.188, 4.189, 4.951], [2.425, 3.182, 6.217], [7.941, 8.4, 5.694], [2.263, 6.563, 10.606], [2.004, 10.631, 7.628], [8.546, 8.775, 10.929], [10.669, 7.572, 8.456], [10.45, 1.224, 8.716], [4.193, 8.587, 8.595], [4.112, 9.641, 2.947], [1.076, 9.823, 10.524], [5.5, 7.037, 0.61], [9.347, 6.634, 2.771]]}}, "run_times": ["melt and quench on the learned potential PET-MAD-S 1.6 (with VASP's single points, to correct its pressure), 6 runs (98 atoms): 7,045 to 9,386 s each on 4 vCPUs (AMD EPYC).", "r²SCAN+rVV10 relaxation in VASP, 6 runs (98 atoms): 424 to 1,034 s each on 16 vCPUs (AMD EPYC, Intel Xeon).", "r²SCAN response to a field in VASP, 4 runs (98 atoms): 1,838 to 2,974 s each on 16 vCPUs (AMD EPYC, Intel Xeon).", "r²SCAN+rVV10 force constants in VASP, 4 runs (98 atoms): 598 to 805 s each on 16 vCPUs (AMD EPYC, Intel Xeon).", "r²SCAN+rVV10 elastic constants in VASP, 6 runs (98 atoms): 1,025 to 1,674 s each on 16 vCPUs (AMD EPYC, Intel Xeon).", "HSE06 levels in VASP, 4 runs (98 atoms): 252 to 311 s each on 16 vCPUs (AMD EPYC, Intel Xeon).", "r²SCAN optical spectrum in VASP, 4 runs (98 atoms): 658 to 973 s each on 16 vCPUs (AMD EPYC, Intel Xeon).", "r²SCAN response to a field in VASP (again, by damped steps, as the Born charges had missed their sum rule) (98 atoms): 5,507 s on 16 vCPUs (AMD EPYC)."]}